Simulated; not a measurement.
{"formula": "YSi", "space_group": "Cmcm", "property": "an error bar on a formation energy", "method": {"name": "BEEF-vdW's ensemble, starting from the crystal as relaxed in r²SCAN", "program": "VASP 6.6.1", "settings": {"compare": "elements"}, "run_in": "BEEF-vdW", "as_run": ["Energies in BEEF-vdW, by VASP. Each spread is one standard deviation over its ensemble of functionals, with the structures and densities held.", "The crystal was relaxed again in BEEF-vdW, and its volume fell by 0.7%."], "by_quantity": ["formation energy: BEEF-vdW, with its ensemble's spread"], "in_general": "The crystal, its elements and competing phases are relaxed in BEEF-vdW, which has an ensemble of variants (Wellendorff et al., 2012). All variants are GGAs with the same dispersion, so their spread misses shared errors. Of our 124 nonmagnetic compounds, 65% had a measured enthalpy within one spread. BEEF-vdW's formation enthalpies averaged 0.18 eV per atom too shallow for insulators, 0.12 for carbides, nitrides and borides, and about right for intermetallics. VASP gives the energies, their parts, forces and stresses, and ASE makes the ensemble's members from the parts. Our own scripts step the structures to their minima, take differences between phases, and work out the members' spread and shares."}, "notes": ["Energies in BEEF-vdW, by VASP. Each spread is one standard deviation over its ensemble of functionals, with the structures and densities held.", "It wasn't set against any competing phase."], "structure": {"cell": {"a": 4.287, "b": 10.561, "c": 3.84}, "sites": [["Y", "4c", 0, 0.1404, 0.25], ["Si", "4c", 0, 0.4244, 0.25]], "relaxed_in": "r²SCAN", "starting_structure": "a calculated one from the Materials Project"}, "values": {"formation_energy_in_BEEF-vdW_in_eV_per_atom": -0.84, "spread_of_the_formation_energy_over_BEEF-vdW's_ensemble_in_eV_per_atom": 0.123}, "notes_on_the_results": {"notes": ["The crystal was relaxed again in BEEF-vdW, and its volume fell by 0.7%.", "Formation energy: −0.840 eV per atom, with a spread of 0.123, from hcp Y (space group P6_3/mmc) and Si (space group Fd-3m)."], "on_the_method": {"uncertainty_of_the_calculation": {"formation energy": "0.12 eV per atom"}}}, "run_times": {"this_calculation": ["VASP, BEEF-vdW single point (4 atoms, 75 k-points, light settings): 15 s on 16 vCPUs (Intel Xeon).", "The learned potential PET-OMat, finite-difference Hessian to precondition DFT's relaxation, 2 runs (4 atoms): 8 to 10 s each on 4 vCPUs (AMD EPYC).", "VASP, BEEF-vdW relaxation, 2 runs (4 atoms, 4 steps): 72 s (216 k-points) and 6.2 min (1,280 k-points) on 16 vCPUs (Intel Xeon).", "VASP, BEEF-vdW single point with its error ensemble, 3 runs: from 25 s (2 atoms, 8×8×8 k-mesh) to 88 s (4 atoms, 1,280 k-points) on 16 vCPUs, summing to 2.5 min.", "Together these used 2.7 vCPU-hours."]}}